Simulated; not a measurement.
{"material": "amorphous In₇₃Si₁₄W₁₃ oxide", "nominal_atomic_percent": {"In": 26.4, "O": 63.83, "Si": 5.06, "W": 4.7}, "how_its_cells_were_made": "The learned potential PET-MAD-S 1.6 cooled 6 melts of about 99 atoms (starting temperature 2800 to 3500 K) at 62 to 76 K/ps, with its pressure corrected to DFT's, to 45% of their starting temperature, and then to 300 K in a few ps. VASP, in r²SCAN+rVV10 without spin, then relaxed each glass's atoms and volume at 0 K. Springs kept the hot anions from pairing. So fast a quench leaves more disorder than a real glass has, and the composition may really crystallise or unmix.", "cell": "Number 4 of 6. One cell's values scatter about the glass's.", "atoms_in_the_cell": {"In": 26, "O": 64, "Si": 5, "W": 5}, "structure": {"method": "A learned potential's quench, last relaxed in r²SCAN+rVV10 by our DFT code.", "cubic_cell_side_angstrom": 10.927, "positions_angstrom": {"In": [[4.13, 10.12, 5.5], [2.23, 4.27, 1.54], [10.55, 0.23, 9.22], [4.76, 2.17, 1.01], [8.94, 5.57, 2.0], [1.36, 10.13, 3.84], [6.61, 7.66, 0.79], [4.59, 5.66, 3.0], [2.33, 4.6, 5.3], [7.0, 10.91, 10.51], [2.3, 8.69, 10.16], [1.64, 1.27, 6.37], [10.67, 2.44, 3.75], [3.75, 0.19, 8.93], [9.39, 10.23, 5.65], [5.78, 4.81, 10.51], [8.4, 8.29, 7.92], [0.33, 6.04, 9.54], [7.23, 0.56, 3.24], [6.95, 8.36, 4.22], [9.7, 9.84, 1.94], [4.44, 2.29, 4.56], [10.09, 3.46, 7.24], [1.52, 3.07, 9.41], [1.46, 1.13, 0.97], [9.45, 6.39, 5.15]], "O": [[5.66, 10.04, 3.66], [4.2, 8.95, 9.14], [2.83, 2.49, 0.25], [4.56, 4.37, 1.25], [3.39, 3.9, 3.62], [9.71, 9.94, 7.74], [8.65, 1.13, 9.79], [1.15, 2.74, 2.37], [0.75, 3.19, 5.56], [5.88, 9.62, 1.08], [5.14, 0.87, 10.34], [3.26, 9.19, 3.73], [10.87, 1.94, 10.57], [8.6, 9.82, 3.67], [7.34, 5.74, 0.66], [10.3, 9.62, 10.72], [5.64, 1.92, 2.87], [0.72, 4.61, 8.02], [3.13, 2.16, 8.32], [7.48, 0.26, 5.51], [9.3, 3.97, 9.38], [3.39, 8.55, 1.07], [1.36, 7.71, 8.41], [6.54, 7.63, 8.17], [0.31, 0.2, 2.37], [4.4, 4.33, 9.05], [2.8, 10.56, 7.14], [8.28, 6.85, 3.57], [8.33, 8.28, 5.84], [8.46, 4.67, 6.14], [0.02, 5.87, 2.01], [7.03, 3.01, 10.77], [4.09, 5.98, 5.09], [9.53, 7.21, 9.56], [4.27, 6.7, 7.7], [1.88, 10.74, 10.05], [0.99, 6.22, 5.41], [8.14, 0.38, 1.36], [6.73, 10.89, 8.18], [3.84, 3.55, 6.37], [5.12, 0.91, 6.07], [8.48, 2.07, 7.15], [0.38, 1.77, 7.95], [9.54, 4.47, 3.91], [8.87, 7.96, 1.19], [2.79, 0.81, 4.63], [5.8, 2.52, 7.92], [2.77, 7.96, 6.13], [0.0, 0.61, 5.01], [9.31, 3.49, 1.29], [1.39, 4.7, 10.64], [6.54, 2.83, 5.47], [7.8, 8.99, 10.06], [2.49, 6.27, 2.33], [3.59, 0.22, 1.81], [1.07, 7.4, 0.23], [0.64, 8.43, 2.67], [6.67, 4.7, 3.57], [5.29, 8.31, 5.72], [8.53, 2.22, 3.86], [0.44, 9.04, 5.59], [5.18, 6.85, 10.29], [10.21, 6.99, 7.02], [5.52, 7.52, 2.66]], "Si": [[4.22, 7.18, 6.15], [4.34, 3.23, 7.9], [9.24, 8.4, 10.6], [1.1, 7.06, 1.88], [5.1, 7.58, 8.82]], "W": [[4.33, 9.56, 2.18], [6.86, 1.25, 6.96], [8.85, 2.79, 10.63], [0.98, 7.65, 6.59], [7.79, 3.79, 4.59]]}}, "density": {"method": "The volume that VASP's r²SCAN+rVV10 gave after the learned potential's quench.", "known_error": "It was 4% from the measured density (root mean square) in 45 oxide glasses and dense films.", "g_per_cm3": 6.45}, "thermal_conductivity": {"method": "Calculated by the harmonic theory of Allen and Feldman, in r²SCAN+rVV10 without spin, by our plane-wave PAW DFT code. That relaxed the cell's atoms again at its volume, to 0.003 eV/Å, and found its force constants by perturbation theory, at 500 eV and Γ. They were interpolated to 4×4×4 wavevectors, with the long-ranged forces of the Born charges. A mode's diffusivity sums its couplings to the others by the heat flux, and we gave that sum's delta function a Gaussian's standard deviation of 1.1 meV, which is four spacings of the lower half of the modes. The modes have Bose–Einstein statistics, and the structure is frozen at every temperature. Anharmonicity, the long free paths of sound waves, any electrons' heat and a film's interfaces are left out.", "known_error": "It usually reads low, and it failed its check on films. For about 55 bulk oxide glasses at room temperature, it gave a median 0.8 of the measured value, and 0.65 to 1.1 for eight in ten. About a quarter of those were measured as diffusivities, which we multiplied by our own heat capacities. For 19 oxide and nitride films the median was 0.8 too, but that range was 0.5 to 1.6, and it predicted the changes between one laboratory's films no better than assuming none. In–Zn and In–Ga–Zn oxides read 0.45 to 0.75, and no oxide of Hf or Zr could be checked. Other temperatures are nearly unchecked, and the cold values can be much lower still, as Si₃N₄'s was at 100 K.", "at_300_k_w_per_m_k": 0.684, "along_x_y_and_z_at_300_k_w_per_m_k": [0.671, 0.681, 0.699], "by_temperature_w_per_m_k": {"100 K": 0.391, "150 K": 0.511, "200 K": 0.591, "250 K": 0.646, "300 K": 0.684, "400 K": 0.73, "500 K": 0.756, "600 K": 0.771}}, "dielectric_response": {"method": "Perturbation theory in r²SCAN+rVV10 by our DFT code, on a shifted 2×2×2 mesh, with the ions' part from the harmonic modes at Γ. One soft mode can dominate that part in a cell.", "known_error": "These weren't themselves checked against measurements. In 356 oxide cells both constants were a median 2% above those of a method in VASP, whose static constant erred by about 25% against measured oxides. That one was 1.6 to 1.8 times too high for five of nine films with much La or Zr, and only 0.4 to 0.6 of the four highest measured constants, those of Nb₂O₅, SrTa₂O₆, LaLuO₃ and a bismuth borate.", "electronic_dielectric_constant": 4.14, "static_dielectric_constant": 15.2, "mean_born_charges_e": {"In": 3.4, "O": -2.09, "Si": 3.44, "W": 5.65}}, "run_times": ["r²SCAN+rVV10 relaxation, perturbation theory with a field and Allen–Feldman sums in our DFT code (100 atoms): 620 s on 16 vCPUs (AMD EPYC)."]}